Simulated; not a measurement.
{"series": "Re through sheets with a six-atom hole (one ring) whose 6 rim atoms each carry one H", "what_changes": "the sheet", "about": "These values are gathered from the members' own records, and the series may have further members that aren't given here. A pair of members is compared in the methods that have both. The methods disagree on it if two put it in opposite orders, each by more than any stated margin, and it's otherwise too close to tell if one is within that margin. Signs are counted likewise. A percentage is null where the mean size is within the margin. Agreement between methods doesn't show that they're right.", "quantities": [{"quantity": "the barrier for one neutral atom to pass through, from where it lands on the upper face (0 where it falls into the opening; a low one can hide a deep trap, as it leaves out the energy to get away), in eV", "methods_and_checks": ["Plane-wave PAW DFT in our DFT code, on a neutral, free-standing sheet. r²SCAN+rVV10 (in TaS₂ and NbS₂, rev-vdW-DF2) relaxed the minima and paths, which the learned potential PET-MAD-S 1.6 proposed, and the other functionals are single points at its structures. The barriers are unchecked, as we found no measured one for a metal's passage through a known opening. Against related measurements, mostly on supported sheets or bulk crystals, r²SCAN+rVV10 missed two of our marks. Taking a top under the free atom's energy plus 0.3 eV as passable, it gave 4 of 5 reported outcomes (3 of them inferred with DFT's help), but not the only one that was blocked, Au at bilayer silica. For K on graphene it gave a binding 46% (0.46 eV) stronger, and a height just over 7% lower, than those on graphite, against marks of 25% and 7%. It met our marks on 6 bond lengths in graphene's holes (1.2% off on average; 4 are EXAFS fits of N-doped carbon powders) and on adatoms' sites and magnetism (5 of 6 right, but not Co's site). The search can miss a lower path or minimum. A second one, with other random starts and twice the effort, moved 5 of 58 random cases' barriers by over 0.1 eV: one down by 0.4 eV (53%), and four up by 8 to 14%. Another learned potential led DFT to a barrier over 0.1 eV lower in 2 of 27 (by 4 to 5%), and to such a deeper minimum in 1 of 28 (by 7% of its binding). Cells about twice as large moved 10 barriers by 0.05 eV on average (1.5% of their mean, but 45% of the smallest), and their binding energies by up to 7%, though the cases that depend most on the k-mesh weren't among them. In 4 cases VASP, on the same structures, differed by up to 0.02 eV in the barrier (at most 8%) and up to 0.13 eV in the binding energy (29% of that one)."], "members": [{"member": "graphene", "note": "A trap lies on the path, out of which the atom has to climb about 2.3 eV in r²SCAN+rVV10, more than the barrier from above. In r²SCAN+rVV10 the cell's moment is 5 μB at the upper landing and 3 at the top, so the barrier assumes that the spin changes freely on the way.", "r²SCAN+rVV10": 0.61, "HSE06+rVV10": 0.8, "rev-vdW-DF2": 0.33, "RPBE": 0.61}, {"member": "monolayer h-BN", "note": "A trap lies on the path, out of which the atom has to climb about 2.7 eV in r²SCAN+rVV10, more than the barrier from above. A negative barrier means that those single points put the top's structure under the landing's, so that they show no barrier at that structure. The highest band stopped early, with forces of up to 0.04 eV/Å, though its top had settled.", "r²SCAN+rVV10": 0.24, "HSE06+rVV10": 0.25, "rev-vdW-DF2": -0.06, "RPBE": 0.11}], "agreement": {"margin": 0.1, "all methods": {"on_each_member's_sign": {"agree": 1, "disagree": 0, "too_close_to_tell": 1}, "on_each_pair's_order": {"agree": 1, "disagree": 0}}, "HSE06+rVV10 against r²SCAN+rVV10": {"on_each_member's_sign": {"agree": 2, "disagree": 0}, "on_each_pair's_order": {"agree": 1, "disagree": 0}, "mean_difference": 0.1, "mean_absolute_difference_as_percent_of_the_mean_size": 23.5, "mean_absolute_difference_in_changes_between_members_as_percent_of_their_mean_size": 48.6}, "rev-vdW-DF2 against r²SCAN+rVV10": {"on_each_member's_sign": {"agree": 1, "disagree": 0, "too_close_to_tell": 1}, "on_each_pair's_order": {"agree": 1, "disagree": 0}, "mean_difference": -0.29, "mean_absolute_difference_as_percent_of_the_mean_size": 68.2, "mean_absolute_difference_in_changes_between_members_as_percent_of_their_mean_size": 5.4}, "RPBE against r²SCAN+rVV10": {"on_each_member's_sign": {"agree": 2, "disagree": 0}, "on_each_pair's_order": {"agree": 1, "disagree": 0}, "mean_difference": -0.065, "mean_absolute_difference_as_percent_of_the_mean_size": 15.3, "mean_absolute_difference_in_changes_between_members_as_percent_of_their_mean_size": 35.1}}}, {"quantity": "the atom's binding energy in the deepest minimum that was found at the opening with the sheet's atoms in their places, from the free atom (positive where it binds), in eV", "methods_and_checks": ["Plane-wave PAW DFT in our DFT code, on a neutral, free-standing sheet. r²SCAN+rVV10 (in TaS₂ and NbS₂, rev-vdW-DF2) relaxed the minima and paths, which the learned potential PET-MAD-S 1.6 proposed, and the other functionals are single points at its structures. The barriers are unchecked, as we found no measured one for a metal's passage through a known opening. Against related measurements, mostly on supported sheets or bulk crystals, r²SCAN+rVV10 missed two of our marks. Taking a top under the free atom's energy plus 0.3 eV as passable, it gave 4 of 5 reported outcomes (3 of them inferred with DFT's help), but not the only one that was blocked, Au at bilayer silica. For K on graphene it gave a binding 46% (0.46 eV) stronger, and a height just over 7% lower, than those on graphite, against marks of 25% and 7%. It met our marks on 6 bond lengths in graphene's holes (1.2% off on average; 4 are EXAFS fits of N-doped carbon powders) and on adatoms' sites and magnetism (5 of 6 right, but not Co's site). The search can miss a lower path or minimum. A second one, with other random starts and twice the effort, moved 5 of 58 random cases' barriers by over 0.1 eV: one down by 0.4 eV (53%), and four up by 8 to 14%. Another learned potential led DFT to a barrier over 0.1 eV lower in 2 of 27 (by 4 to 5%), and to such a deeper minimum in 1 of 28 (by 7% of its binding). Cells about twice as large moved 10 barriers by 0.05 eV on average (1.5% of their mean, but 45% of the smallest), and their binding energies by up to 7%, though the cases that depend most on the k-mesh weren't among them. In 4 cases VASP, on the same structures, differed by up to 0.02 eV in the barrier (at most 8%) and up to 0.13 eV in the binding energy (29% of that one)."], "members": [{"member": "graphene", "note": "In r²SCAN+rVV10 a minimum with an atom of the sheet out of its place lies 1.7 eV deeper.", "r²SCAN+rVV10": 0.8, "HSE06+rVV10": 0.55, "rev-vdW-DF2": 0.55, "RPBE": 0.05}, {"member": "monolayer h-BN", "note": "In r²SCAN+rVV10 a minimum with an atom of the sheet out of its place lies 2.51 eV deeper. The highest band stopped early, with forces of up to 0.04 eV/Å, though its top had settled.", "r²SCAN+rVV10": 0.45, "HSE06+rVV10": 0.14, "rev-vdW-DF2": 0.09, "RPBE": -0.35}], "agreement": {"margin": 0.1, "all methods": {"on_each_member's_sign": {"agree": 0, "disagree": 1, "too_close_to_tell": 1}, "on_each_pair's_order": {"agree": 1, "disagree": 0}}, "HSE06+rVV10 against r²SCAN+rVV10": {"on_each_member's_sign": {"agree": 2, "disagree": 0}, "on_each_pair's_order": {"agree": 1, "disagree": 0}, "mean_difference": -0.28, "mean_absolute_difference_as_percent_of_the_mean_size": 44.8, "mean_absolute_difference_in_changes_between_members_as_percent_of_their_mean_size": 17.1}, "rev-vdW-DF2 against r²SCAN+rVV10": {"on_each_member's_sign": {"agree": 1, "disagree": 0, "too_close_to_tell": 1}, "on_each_pair's_order": {"agree": 1, "disagree": 0}, "mean_difference": -0.305, "mean_absolute_difference_as_percent_of_the_mean_size": 48.8, "mean_absolute_difference_in_changes_between_members_as_percent_of_their_mean_size": 31.4}, "RPBE against r²SCAN+rVV10": {"on_each_member's_sign": {"agree": 0, "disagree": 1, "too_close_to_tell": 1}, "on_each_pair's_order": {"agree": 1, "disagree": 0}, "mean_difference": -0.775, "mean_absolute_difference_as_percent_of_the_mean_size": 124.0, "mean_absolute_difference_in_changes_between_members_as_percent_of_their_mean_size": 14.3}}}]}